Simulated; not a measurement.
{"formula": "Cs2LiAl3F12", "space_group": "R-3m", "property": "dielectric response", "method": {"name": "r²SCAN perturbation theory, at 0 K", "program": "dft", "known_error": "In our tests against measurements, in r²SCAN, electronic permittivities of main-group and closed-shell compounds were typically 4% too high (65 crystals), and static ones under 20 were 4% off (85, mostly measured at room temperature)."}, "notes": ["The indices and the reflectance, at normal incidence, hold well below the gap and above the vibrations, and the polarisability is by Clausius and Mossotti's relation. A single permittivity is a mean over directions, and the single index and the reflectance follow from the mean electronic permittivity. The principal indices are listed lowest first, and the birefringence is their spread.", "Tensors have x along a and y in the plane of a and b, and a Born tensor is that of the atom at its site's listed position, with a row for each direction of the field. An element's sites are numbered in the structure's order.", "The listed frequencies are harmonic, at Γ and transverse, with each degenerate set given once. Stability away from Γ wasn't calculated.", "The remaining notes are on the crystal's structure and ground state.", "The gap of a halide in r²SCAN is typically 25 to 35% too narrow, by our tests."], "values": {"static_permittivity": 7.27, "electronic_permittivity": 2.07, "ionic_permittivity": 5.19, "refractive_index": 1.44, "principal_refractive_indices": [1.437, 1.442, 1.442], "birefringence": 0.005, "reflectance_below_the_gap": 0.033, "electronic_polarisability_Å3_per_formula_unit": 15.5, "static_permittivity_tensor": [[8.16, 0, 0], [0, 8.16, 0], [0, 0, 5.47]], "electronic_permittivity_tensor": [[2.08, 0, 0], [0, 2.08, 0], [0, 0, 2.06]], "born_charges_e": [{"site": "Cs", "mean": 1.33, "tensor": [[1.34, 0, 0], [0, 1.34, 0], [0, 0, 1.33]]}, {"site": "Li", "mean": 1.12, "tensor": [[1.1, 0, 0], [0, 1.1, 0], [0, 0, 1.14]]}, {"site": "Al", "mean": 2.9, "tensor": [[2.92, 0, 0], [0, 2.99, 0.14], [0, 0, 2.79]]}, {"site": "F1", "mean": -1.05, "tensor": [[-1.02, -0.28, -0.04], [-0.28, -1.34, 0.02], [-0.05, 0.03, -0.8]]}, {"site": "F2", "mean": -1.02, "tensor": [[-0.95, 0.05, -0.01], [0.05, -0.9, 0], [0.02, -0.01, -1.22]]}], "infrared_active_frequencies_cm-1": [59, 79, 188, 194, 239, 249, 287, 288, 321, 338, 359, 437, 551, 565, 578, 699, 702], "permittivity_that_each_adds": [2.41, 0.6, 0.02, 0.01, 0.01, 0.08, 0.11, 0.34, 0.74, 0.01, 0.32, 0.0, 0.31, 0.02, 0.06, 0.16, 0.0], "other_optical_frequencies_cm-1": [58, 63, 105, 134, 160, 202, 219, 231, 314, 353, 361, 392, 439, 441, 546, 594, 616], "highest_polar_longitudinal_frequency_cm-1": 785}, "structure": {"cell": {"a": 6.974, "c": 17.488}, "sites": [["Cs", "6c", 0, 0, 0.373], ["Li", "3a", 0, 0, 0], ["Al", "9d", 0.5, 0, 0.5], ["F", "18h", 0.1255, 0.8745, 0.1821], ["F", "18h", 0.1385, 0.8615, 0.9317]], "relaxed_in": "r²SCAN", "starting_structure": "a measured one from the Crystallography Open Database"}, "ground_state": {"method": "r²SCAN", "program": "dft", "energy_above_hull_meV_per_atom": 0, "magnetic_order": "none"}, "notes_on_the_results": {"notes": ["Of the 5.19 that the ions add to the mean permittivity, 2.41 comes from the vibration at 59 cm⁻¹ (kinetic energy 54% Cs, 35% F and 11% Al), 0.74 from that at 321 cm⁻¹ (60% F and 40% Al) and 0.60 from that at 79 cm⁻¹ (54% Cs and 35% F). The polar vibrations' mean frequency, weighted by what each adds and taken over inverse squares, is 81 cm⁻¹.", "The lowest optical vibration's kinetic energy is 98% Cs, and the highest one's 57% Al and 42% F.", "The structure's symmetry forbids piezoelectricity."]}, "run_times": {"this_property": ["r²SCAN DFPT Γ-point phonons, permittivity and Born charges with their ground state (18 atoms, 50 k-points, further k-points of its own for the field's response): 27 s on 16 vCPUs (AMD EPYC)."]}}